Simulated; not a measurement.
{"formula": "Sc4N", "space_group": "C2/c", "property": "Bader charges", "method": {"name": "r²SCAN, with Bader's analysis of the density", "program": "our DFT code", "known_error": "In our tests on over 100 crystals, our DFT code's and VASP's mean charges of an element differed by 0.01 e in the median, and by about 0.3 e at most, in perchlorates, where our DFT code's match a calculation with all the electrons."}, "notes": ["Sites are numbered by element in the order of the structure's list, and are given only where an element's atoms differ by 0.05 e or more.", "A range is over the atoms of one site, which the magnetic order or its distortion makes unlike.", "A Bader charge is not an oxidation state: in a salt it's usually smaller, and in an alloy it also counts how the atoms share the space.", "Our own script averages the atoms' charges, and gives any maximum of the density on a bond between two like atoms of a non-metal or metalloid to those atoms.", "Electrons between the atoms, as in an electride, count as an atom's unless the density has a maximum there."], "caution": "The crystal's structure or ground state is in some doubt; see the notes after the results.", "structure": {"cell": {"a": 6.4, "b": 12.901, "c": 5.718, "beta": 122.88}, "sites": [["Sc", "8f", 0.2287, 0.0585, 0.2159], ["Sc", "8f", 0.241, 0.1824, 0.7432], ["N", "4e", 0, 0.936, 0.25]], "relaxed_in": "r²SCAN", "starting_structure": "a calculated one from the Alexandria database"}, "values": {"mean_charges_e": {"Sc": 0.55, "N": -2.21}, "charges_of_unlike_sites_e": {"Sc1": {"from": 0.72, "to": 0.8}, "Sc2": {"from": 0.3, "to": 0.39}}, "mean_basin_volumes_Å3": {"Sc": 20.8, "N": 15.9}}, "ground_state": {"method": "r²SCAN", "program": "our DFT code", "energy_above_hull_meV_per_atom": 99, "magnetic_order": "antiferromagnetic"}, "notes_on_the_results": {"notes": ["The remaining notes are on the crystal's structure and ground state.", "DFT often gives a metal weak moments that the real one lacks, so this one's may not be real.", "In its magnetic order, a distortion strains the crystal by up to 0.6% and shifts atoms by up to 0.01 Å, which is averaged out in the structure that is given."]}, "run_times": {"this_property": ["Our DFT code, r²SCAN single point with Bader charges (20 atoms, 252 k-points, spin-polarised): 3.9 min on 16 vCPUs (AMD EPYC)."]}}